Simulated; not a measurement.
{"series": "Core levels after adsorption of AlMe3 on the bare nonpolar faces of hexagonal semiconductors", "what_changes": "the compound", "about": "These values are gathered from the members' own records, and the series may have further members that aren't given here. A pair of members is compared in the methods that have both. The methods disagree on it if two put it in opposite orders, each by more than any stated margin, and it's otherwise too close to tell if one is within that margin. Signs are counted likewise. A percentage is null where the mean size is within the margin. Agreement between methods doesn't show that they're right.", "quantities": [{"quantity": "Al 2p3/2 binding energy from the clean face's vacuum level, in eV", "methods_and_checks": ["Plane-wave PAW DFT in VASP 6.6.1, as the difference of total energies with and without a core hole, corrected on a surface for the hole's periodic images. Each functional takes the same structure, which r²SCAN+rVV10 in our DFT code relaxed, mostly from a learned potential's proposal. Each element's binding energies are tied to one measured line, so the functionals' agreement on their size shows little, and it's their changes between members that test them. The runs have a frozen core, and on our test molecules r²SCAN's 2p shifts of Al, Si, P and S were on average 6 to 7% larger than all-electron PySCF's, by up to 0.6 eV, and some metals' were off by as large a share or more. A small shift whose initial- and final-state parts nearly cancel can be off by a larger one. A member with unlike atoms of an element gives the sort that its note names. Unless the quantity names an element, that atom can be of another element from one member to the next, as the one that binds comes first. Outside metals each face has its own zero, its vacuum level, so a change of binding energy between faces includes that of their potentials, and spectra wouldn't show it as it stands. Members can differ in their site and coverage, and their own records have the known errors."], "members": [{"member": "bare AlN(10-10)", "note": "2p3/2 of Al in AlMe3, bonded to 3 C, and to N of the surface; its sort is unchecked against measurements", "r²SCAN": 77.81, "HSE06": 77.73, "PBEsol": 77.72}, {"member": "bare GaN(10-10)", "note": "2p3/2 of Al in AlMe3, bonded to 2 C, and to N of the surface; its own record has a doubt; its sort is unchecked against measurements", "r²SCAN": 78.54, "HSE06": 78.49, "PBEsol": 78.46}], "agreement": {"margin": 0.1, "all methods": {"on_each_member's_sign": {"agree": 2, "disagree": 0}, "on_each_pair's_order": {"agree": 1, "disagree": 0}}, "HSE06 against r²SCAN": {"on_each_member's_sign": {"agree": 2, "disagree": 0}, "on_each_pair's_order": {"agree": 1, "disagree": 0}, "mean_difference": -0.065, "mean_absolute_difference_as_percent_of_the_mean_size": 0.1, "mean_absolute_difference_in_changes_between_members_as_percent_of_their_mean_size": 4.1}, "PBEsol against r²SCAN": {"on_each_member's_sign": {"agree": 2, "disagree": 0}, "on_each_pair's_order": {"agree": 1, "disagree": 0}, "mean_difference": -0.085, "mean_absolute_difference_as_percent_of_the_mean_size": 0.1, "mean_absolute_difference_in_changes_between_members_as_percent_of_their_mean_size": 1.4}}}, {"quantity": "shift from free AlMe3's Al bonded to 3 C, in eV", "methods_and_checks": ["Plane-wave PAW DFT in VASP 6.6.1, as the difference of total energies with and without a core hole, corrected on a surface for the hole's periodic images. Each functional takes the same structure, which r²SCAN+rVV10 in our DFT code relaxed, mostly from a learned potential's proposal. Each element's binding energies are tied to one measured line, so the functionals' agreement on their size shows little, and it's their changes between members that test them. The runs have a frozen core, and on our test molecules r²SCAN's 2p shifts of Al, Si, P and S were on average 6 to 7% larger than all-electron PySCF's, by up to 0.6 eV, and some metals' were off by as large a share or more. A small shift whose initial- and final-state parts nearly cancel can be off by a larger one. A member with unlike atoms of an element gives the sort that its note names. Unless the quantity names an element, that atom can be of another element from one member to the next, as the one that binds comes first. Outside metals each face has its own zero, its vacuum level, so a change of binding energy between faces includes that of their potentials, and spectra wouldn't show it as it stands. Members can differ in their site and coverage, and their own records have the known errors."], "members": [{"member": "bare AlN(10-10)", "note": "2p3/2 of Al in AlMe3, bonded to 3 C, and to N of the surface; counted from free AlMe3's Al bonded to 3 C; its sort is unchecked against measurements", "r²SCAN": -1.53, "HSE06": -1.57, "PBEsol": -1.6}, {"member": "bare GaN(10-10)", "note": "2p3/2 of Al in AlMe3, bonded to 2 C, and to N of the surface; counted from free AlMe3's Al bonded to 3 C; its own record has a doubt; its sort is unchecked against measurements", "r²SCAN": -0.8, "HSE06": -0.81, "PBEsol": -0.86}], "agreement": {"margin": 0.1, "all methods": {"on_each_member's_sign": {"agree": 2, "disagree": 0}, "on_each_pair's_order": {"agree": 1, "disagree": 0}}, "HSE06 against r²SCAN": {"on_each_member's_sign": {"agree": 2, "disagree": 0}, "on_each_pair's_order": {"agree": 1, "disagree": 0}, "mean_difference": -0.025, "mean_absolute_difference_as_percent_of_the_mean_size": 2.1, "mean_absolute_difference_in_changes_between_members_as_percent_of_their_mean_size": 4.1}, "PBEsol against r²SCAN": {"on_each_member's_sign": {"agree": 2, "disagree": 0}, "on_each_pair's_order": {"agree": 1, "disagree": 0}, "mean_difference": -0.065, "mean_absolute_difference_as_percent_of_the_mean_size": 5.6, "mean_absolute_difference_in_changes_between_members_as_percent_of_their_mean_size": 1.4}}}, {"quantity": "C 1s binding energy from the clean face's vacuum level, in eV", "methods_and_checks": ["Plane-wave PAW DFT in VASP 6.6.1, as the difference of total energies with and without a core hole, corrected on a surface for the hole's periodic images. Each functional takes the same structure, which r²SCAN+rVV10 in our DFT code relaxed, mostly from a learned potential's proposal. Each element's binding energies are tied to one measured line, so the functionals' agreement on their size shows little, and it's their changes between members that test them. The runs have a frozen core, and on our test molecules r²SCAN's 2p shifts of Al, Si, P and S were on average 6 to 7% larger than all-electron PySCF's, by up to 0.6 eV, and some metals' were off by as large a share or more. A small shift whose initial- and final-state parts nearly cancel can be off by a larger one. A member with unlike atoms of an element gives the sort that its note names. Unless the quantity names an element, that atom can be of another element from one member to the next, as the one that binds comes first. Outside metals each face has its own zero, its vacuum level, so a change of binding energy between faces includes that of their potentials, and spectra wouldn't show it as it stands. Members can differ in their site and coverage, and their own records have the known errors."], "members": [{"member": "bare AlN(10-10)", "note": "1s of C in AlMe3, bonded to 3 H and Al, and to Al of the surface; its sort is unchecked against measurements", "r²SCAN": 288.84, "HSE06": 288.83, "PBEsol": 288.89}, {"member": "bare GaN(10-10)", "note": "1s of C in AlMe3, bonded to 3 H, and to Ga of the surface; its own record has a doubt; its sort is unchecked against measurements", "r²SCAN": 289.26, "HSE06": 289.24, "PBEsol": 289.32}], "agreement": {"margin": 0.1, "all methods": {"on_each_member's_sign": {"agree": 2, "disagree": 0}, "on_each_pair's_order": {"agree": 1, "disagree": 0}}, "HSE06 against r²SCAN": {"on_each_member's_sign": {"agree": 2, "disagree": 0}, "on_each_pair's_order": {"agree": 1, "disagree": 0}, "mean_difference": -0.015, "mean_absolute_difference_as_percent_of_the_mean_size": 0.0, "mean_absolute_difference_in_changes_between_members_as_percent_of_their_mean_size": 2.4}, "PBEsol against r²SCAN": {"on_each_member's_sign": {"agree": 2, "disagree": 0}, "on_each_pair's_order": {"agree": 1, "disagree": 0}, "mean_difference": 0.055, "mean_absolute_difference_as_percent_of_the_mean_size": 0.0, "mean_absolute_difference_in_changes_between_members_as_percent_of_their_mean_size": 2.4}}}, {"quantity": "shift from free AlMe3's C bonded to 3 H and Al, in eV", "methods_and_checks": ["Plane-wave PAW DFT in VASP 6.6.1, as the difference of total energies with and without a core hole, corrected on a surface for the hole's periodic images. Each functional takes the same structure, which r²SCAN+rVV10 in our DFT code relaxed, mostly from a learned potential's proposal. Each element's binding energies are tied to one measured line, so the functionals' agreement on their size shows little, and it's their changes between members that test them. The runs have a frozen core, and on our test molecules r²SCAN's 2p shifts of Al, Si, P and S were on average 6 to 7% larger than all-electron PySCF's, by up to 0.6 eV, and some metals' were off by as large a share or more. A small shift whose initial- and final-state parts nearly cancel can be off by a larger one. A member with unlike atoms of an element gives the sort that its note names. Unless the quantity names an element, that atom can be of another element from one member to the next, as the one that binds comes first. Outside metals each face has its own zero, its vacuum level, so a change of binding energy between faces includes that of their potentials, and spectra wouldn't show it as it stands. Members can differ in their site and coverage, and their own records have the known errors."], "members": [{"member": "bare AlN(10-10)", "note": "1s of C in AlMe3, bonded to 3 H and Al, and to Al of the surface; counted from free AlMe3's C bonded to 3 H and Al; its sort is unchecked against measurements", "r²SCAN": -0.62, "HSE06": -0.65, "PBEsol": -0.65}, {"member": "bare GaN(10-10)", "note": "1s of C in AlMe3, bonded to 3 H, and to Ga of the surface; counted from free AlMe3's C bonded to 3 H and Al; its own record has a doubt; its sort is unchecked against measurements", "r²SCAN": -0.19, "HSE06": -0.24, "PBEsol": -0.23}], "agreement": {"margin": 0.1, "all methods": {"on_each_member's_sign": {"agree": 2, "disagree": 0}, "on_each_pair's_order": {"agree": 1, "disagree": 0}}, "HSE06 against r²SCAN": {"on_each_member's_sign": {"agree": 2, "disagree": 0}, "on_each_pair's_order": {"agree": 1, "disagree": 0}, "mean_difference": -0.04, "mean_absolute_difference_as_percent_of_the_mean_size": 9.9, "mean_absolute_difference_in_changes_between_members_as_percent_of_their_mean_size": 4.7}, "PBEsol against r²SCAN": {"on_each_member's_sign": {"agree": 2, "disagree": 0}, "on_each_pair's_order": {"agree": 1, "disagree": 0}, "mean_difference": -0.035, "mean_absolute_difference_as_percent_of_the_mean_size": 8.6, "mean_absolute_difference_in_changes_between_members_as_percent_of_their_mean_size": 2.3}}}, {"quantity": "shift from the substrate's own line, of a surface atom that the species has changed, in eV", "methods_and_checks": ["Plane-wave PAW DFT in VASP 6.6.1, as the difference of total energies with and without a core hole, corrected on a surface for the hole's periodic images. Each functional takes the same structure, which r²SCAN+rVV10 in our DFT code relaxed, mostly from a learned potential's proposal. Each element's binding energies are tied to one measured line, so the functionals' agreement on their size shows little, and it's their changes between members that test them. The runs have a frozen core, and on our test molecules r²SCAN's 2p shifts of Al, Si, P and S were on average 6 to 7% larger than all-electron PySCF's, by up to 0.6 eV, and some metals' were off by as large a share or more. A small shift whose initial- and final-state parts nearly cancel can be off by a larger one. A member with unlike atoms of an element gives the sort that its note names. Unless the quantity names an element, that atom can be of another element from one member to the next, as the one that binds comes first. Outside metals each face has its own zero, its vacuum level, so a change of binding energy between faces includes that of their potentials, and spectra wouldn't show it as it stands. Members can differ in their site and coverage, and their own records have the known errors."], "members": [{"member": "bare AlN(10-10)", "note": "2p3/2 of surface Al bonded to 3 N, and to C of the species; its sort is unchecked against measurements", "r²SCAN": 0.56, "HSE06": 0.57, "PBEsol": 0.51}, {"member": "bare GaN(10-10)", "note": "2p3/2 of surface Ga bonded to 3 N, and to C of the species; its own record has a doubt; its sort is unchecked against measurements", "r²SCAN": -0.23, "HSE06": -0.23, "PBEsol": -0.22}], "agreement": {"margin": 0.1, "all methods": {"on_each_member's_sign": {"agree": 2, "disagree": 0}, "on_each_pair's_order": {"agree": 1, "disagree": 0}}, "HSE06 against r²SCAN": {"on_each_member's_sign": {"agree": 2, "disagree": 0}, "on_each_pair's_order": {"agree": 1, "disagree": 0}, "mean_difference": 0.005, "mean_absolute_difference_as_percent_of_the_mean_size": 1.3, "mean_absolute_difference_in_changes_between_members_as_percent_of_their_mean_size": 1.3}, "PBEsol against r²SCAN": {"on_each_member's_sign": {"agree": 2, "disagree": 0}, "on_each_pair's_order": {"agree": 1, "disagree": 0}, "mean_difference": -0.02, "mean_absolute_difference_as_percent_of_the_mean_size": 7.6, "mean_absolute_difference_in_changes_between_members_as_percent_of_their_mean_size": 7.6}}}]}